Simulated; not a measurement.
{"formula": "Ba3CaCu", "space_group": "Pm-3m", "property": "optical response and colour of a metal", "method": {"name": "r²SCAN", "program": "dft", "known_error": "In our tests on 21 metals, its reflectance near 633 nm missed the measured one by 4 percentage points in the median, but by 19 to 28 in copper, TiN and AuAl₂, and in an earlier test by 38 in VN."}, "notes": ["The spectrum is that of independent particles, without local fields or spin–orbit coupling. The free electrons' damping isn't calculated, but taken as 0.1 eV. The transitions between bands are smeared by 0.1 eV, and their lifetimes, which would smooth peaks and dips, are left out.", "A reflectance is a flat surface's at normal incidence, and the colour is that of its mirror reflection in daylight. They and ε are means over polarisations. The film is free-standing and has that mean ε, and the sunlight is AM1.5G. The sphere is far smaller than the wavelength, and a value for a range is a mean over photon energy. The dip is the lowest clear local minimum from 390 to 750 nm, and its place is only rough.", "r²SCAN puts the filled d bands of Cu too high, so any transitions from them begin too low, in a true metal by some tenths of an eV.", "The lowest plasmon is taken as the first energy at which ε₁ rises through zero with an ε₂ under 2, or under 5 if that zero is sharp. The strongest peak of energy loss can lie far higher."], "values": {"unscreened_plasma_energy_of_free_electrons_eV": 2.36, "lowest_plasmon_eV": 6.91, "interband_onset_eV": null, "reflectance_percent": {"450 nm": 37, "550 nm": 67, "633 nm": 69, "650 nm": 67}, "permittivity_at_633_nm": {"ε1": -8.0, "ε2": 6.1}, "dip_in_reflectance": {"wavelength_nm": 440, "reflectance_percent": 35}, "interband_ε2": {"0.5 eV": 52, "0.75 eV": 36, "1 eV": 30, "1.25 eV": 26, "1.5 eV": 15, "2 eV": 5.4, "3 eV": 3.8, "5 eV": 2.7}, "plasmonic_quality_−ε1/ε2_at_633_nm": 1.3, "colour_CIELAB": {"L*": 85, "a*": -6, "b*": 24, "C*": 25}, "sunlight_absorbed_by_an_opaque_piece_percent": 36, "daylight_through_a_10_nm_film_percent": 62, "absorption_of_a_small_sphere_in_water_um2_per_um3": {"400 to 700 nm": 59, "700 to 1350 nm": 5.9}, "mean_interband_ε2_from_800_to_2500_nm": 31}, "structure": {"cell": {"a": 6.383}, "sites": [["Ba", "3c", 0, 0.5, 0.5], ["Ca", "1a", 0, 0, 0], ["Cu", "1b", 0.5, 0.5, 0.5]], "relaxed_in": "r²SCAN", "starting_structure": "a calculated one from the Alexandria database"}, "ground_state": {"method": "r²SCAN", "program": "dft", "energy_above_hull_meV_per_atom": 107, "magnetic_order": "none"}, "notes_on_the_results": {"notes": ["With the transitions between bands, the lowest plasmon lies at 6.91 eV, where the mean ε₁ rises through zero and ε₂, with the free electrons' part, is 0.63.", "Up to 8 eV, the mean ε₂ of the transitions between bands has a local peak of 4.1 at 2.9 eV. It is already over 1 at 0.3 eV, the lowest energy that is looked at, so no onset is given. A clear window, in which it stays under 1 just above the plasmon, is looked for only where the plasmon lies under 5 eV.", "Between 0.5 and 5 eV, a small sphere of it in water absorbs with its most prominent peak at 2.44 eV, where its cross-section for each volume is 99 μm² per μm³ and ε is −3.5 + 2.6i. The sphere's plasmon needs ε₁ near −3.5 and a small ε₂."]}, "run_times": {"this_property": ["r²SCAN single point with independent-particle optics (5 atoms, 256 k-points, 117 bands, k·p interpolation between the k-points): 56 s on 4 vCPUs (Intel Xeon)."]}}